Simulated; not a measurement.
{"step": "SiH3CH3* → SiH2CH3* + H*", "covered_by": "Si*, 18 in the cell, or 15.6 a nm²", "face": "NiSi₂(111)", "about": "Part of a network of reactions for the thermal atomic layer deposition of NiSi2 on itself. The slab was cut from the crystal at rev-vdW-DF2's lattice (a = 5.437 Å), and is 10.9 Å thick, with its lowest 50% of atoms held and Si outermost. In rev-vdW-DF2 it had the lowest surface energy of 18 endings of 9 low-index faces that aren't polar, each in its smallest cell, at chemical potentials midway between those of the film's equilibria with its two neighbouring solids. In rev-vdW-DF2's tests of this slab with Cl, CO and an adatom, a finer k-mesh than the energies' moved an energy of adsorption by up to 0.02 eV (2.5%), a wider cell (where the site was the same) by 0.009 eV (1.1%), and more held layers by 0.01 eV (1.2%), where the percentages are of those energies' mean size.", "method": "Plane-wave PAW DFT in our DFT code. rev-vdW-DF2 made the structures and vibrations, from starts that learned potentials proposed, and r²SCAN+rVV10, optB88-vdW and RPBE are single points on those structures. optB88-vdW is close kin to rev-vdW-DF2, so their agreement shows little. RPBE has no dispersion, so it binds large fragments too weakly, to the slab and to each other. A star marks what is adsorbed. Energies are electronic, with no zero-point energy unless they say so. PET-MAD ran with D3 dispersion. The slab is Ni36Si72, with its lowest 54 atoms held, in a cell of 1.15 nm² by 32.5 Å, with a dipole correction. Its k-mesh is 2×2 shifted for structures and 3×3 shifted for energies, which are extrapolated from a Gaussian smearing of 0.2 eV. Each energy had a search for lower electronic states. rev-vdW-DF2's also tested for a magnet, and the other methods have spin only where it found one. In a bond or a structure the slab's atoms are marked (s) and the layer's (l), and z is from the slab's highest atom under the layer alone. Atoms count as bonded within 1.22 times the sum of their covalent radii plus 0.1 Å, and hollows of different stacking aren't told apart. Wavenumbers are with the slab held still, so by the reduced mass the stretch of a bond to one of its atoms is too low, by up to about half where that atom is much the lighter. The layer is held still too, so the stretch of a heavy atom's bond to one of its light atoms can be several times too low. The layer serves as the surface. Its atoms stay near their places in the lowest arrangement found in which all touch the slab, and none of the slab's moves by over about 1.8 Å. Each energy is taken against that layer alone. Whatever the equation names is added to the whole layer. Whether such a layer would form, or last at a process's temperature, isn't tested here. Each reactant and product is at its lowest found, in a cell of its own with the whole layer. But SiH3CH3* was sought by landing the free molecule, so a lower form may lie behind a barrier. A path may pass through such a form, and the values still count from the given one.", "the_layer_alone_in_rev-vdW-DF2": {"copies_by_their_bonds": {"Si to 1 Ni and 3 Si": 9, "Si to 1 Si": 9}, "contacts_of_bonding_length_between_copies": {"Si–Si": 27}}, "search": "The learned potential PET-MAD began 18 scans and 40 guesses with the bonds half made, and refined the lowest. DFT tried 2 of its lowest paths, and a lower one may exist. Moves between sites are taken to be faster than the step.", "known_errors": ["Against 15 barriers of small molecules on Ru, Rh, Ir and NiAl, derived from measurements (three are those of functionals that match molecular beams, one of them RPBE), the mean absolute error was 0.41 eV (46% of the mean size) in rev-vdW-DF2, 0.50 (55%) in r²SCAN+rVV10, 0.35 (39%) in optB88-vdW and 0.16 (18%) in RPBE. On average rev-vdW-DF2 put the 7 from the gas 0.56 eV (77%) too low, the 5 splittings on the surface 0.29 eV (31%) too low and the 3 recombinations 0.28 eV (22%) too high. In rev-vdW-DF2, 29 differences between them of over 0.2 eV (0.87 on average) were 58% off, and 86% had the right sign. So rev-vdW-DF2 missed our pass mark (0.2 eV and 25%, with differences under 50% off and 85% right in sign). RPBE met it. Trends between faces are barely tested. No measured case had a halogen, a precursor or a large ligand, or was on Mo or a silicide.", "That check is of clean faces. Among spectators only two values were checked, water's binding among O on Ru and CO's barrier to burning among O on Rh (with 0.44 of a layer, against the measured 0.5), and the mean absolute error was 0.18 eV (20% of the mean size) in rev-vdW-DF2, 0.33 (37%) in r²SCAN+rVV10, 0.18 (21%) in optB88-vdW and 0.27 (30%) in RPBE. These are too few for a pass.", "A lower arrangement may exist. A fragment that is no step's reactant has seldom had such a start.", "Of 161 random states and tops on covered faces, a search twice as long from another seed found one lower by over 0.1 eV for 29 (18%), by 1.12 eV at most, and only a higher one for 25. It found one for 1 of the 2 that had none.", "In 14 random cases with no spin in the narrower cells, VASP's r²SCAN+rVV10 gave the saddles' heights over their two ends within 0.008 eV of this program's on average (1.0% of their mean size), and 0.04 eV at worst."], "outcome": "The top is a saddle that was converged on DFT's forces, with a negative curvature along its mode. DFT relaxations from its two sides gave the structures before and after it. Those could stop at 0.05 eV/Å, so either may be a shelf and no true minimum.", "top_above_the_reactants_eV": {"covered": {"rev-vdW-DF2": 0.81, "r²SCAN+rVV10": 0.86, "optB88-vdW": 0.86, "RPBE": 1.01, "range": "0.20 eV, 23% of their mean size (0.05 eV without RPBE)"}, "clean": {"rev-vdW-DF2": 0.73, "r²SCAN+rVV10": 0.67, "optB88-vdW": 0.81, "RPBE": 0.88}}, "top_above_the_free_molecule_eV": {"covered": {"rev-vdW-DF2": 0.57, "r²SCAN+rVV10": 0.62, "optB88-vdW": 0.56, "RPBE": 1.16, "range": "0.60 eV, 82% of their mean size (0.06 eV without RPBE)", "signs": "agree"}, "clean": {"rev-vdW-DF2": 0.46, "r²SCAN+rVV10": 0.4, "optB88-vdW": 0.47, "RPBE": 1.02}}, "top_above_the_products_eV": {"covered": {"rev-vdW-DF2": 1.75, "r²SCAN+rVV10": 1.93, "optB88-vdW": 1.98, "RPBE": 1.87, "range": "0.23 eV, 12% of their mean size (0.23 eV without RPBE)"}, "clean": {"rev-vdW-DF2": 1.48, "r²SCAN+rVV10": 1.65, "optB88-vdW": 1.54, "RPBE": 1.49}}, "reaction_energy_eV": {"covered": {"rev-vdW-DF2": -0.94, "r²SCAN+rVV10": -1.07, "optB88-vdW": -1.12, "RPBE": -0.86, "range": "0.26 eV, 26% of their mean size (0.18 eV without RPBE)", "signs": "agree"}, "clean": {"rev-vdW-DF2": -0.75, "r²SCAN+rVV10": -0.98, "optB88-vdW": -0.73, "RPBE": -0.61}}, "rise_of_the_top_from_the_clean_face_eV": {"rev-vdW-DF2": 0.12, "r²SCAN+rVV10": 0.22, "optB88-vdW": 0.09, "RPBE": 0.14, "range": "0.13 eV, 91% of their mean size (0.13 eV without RPBE)", "signs": "agree"}, "rates": {"about": "By transition-state theory, at kT/h over the highest in free energy of the top and the two sides, with no tunnelling, diffusion or count of equivalent paths. Where two fragments meet, a constant is per site, and is to be multiplied by both coverages. The adsorbate's atoms vibrate harmonically on a rigid slab, with imaginary modes and those under 50 cm⁻¹ raised to that, which understates the entropy of what is loosely bound. They leave out the layer's own vibrations and the entropy of its arrangements.", "°C": [200, 300, 400], "forward": {"rev-vdW-DF2_zero_point_change_to_the_top_eV": -0.09, "rev-vdW-DF2_prefactor_over_the_top_at_300_°C_per_s": "2.8e+11", "log10_rate_constant_per_s": {"rev-vdW-DF2": [3.8, 5.1, 6.1], "r²SCAN+rVV10": [3.2, 4.7, 5.7], "optB88-vdW": [3.2, 4.7, 5.7], "RPBE": [1.6, 3.3, 4.6], "range": [2.2, 1.8, 1.5], "range_without_RPBE": [0.6, 0.4, 0.4]}}, "backward": {"rev-vdW-DF2_zero_point_change_to_the_top_eV": -0.08, "rev-vdW-DF2_prefactor_over_the_top_at_300_°C_per_s": "6.1e+12", "log10_rate_constant_per_s": {"rev-vdW-DF2": [-5.0, -1.8, 0.4], "r²SCAN+rVV10": [-7.0, -3.5, -1.0], "optB88-vdW": [-7.5, -3.9, -1.4], "RPBE": [-6.3, -2.9, -0.5], "range": [2.5, 2.1, 1.8], "range_without_RPBE": [2.5, 2.1, 1.8]}}, "from_the_gas": {"about": "Of an ideal gas that is trapped at every collision, and then either leaves or takes this step, on 15 sites a nm².", "collisions_per_site_and_s_at_10_Pa": [12000.0, 11000.0, 10000.0], "log10_chance_per_collision": {"rev-vdW-DF2": [-8.7, -7.6, -6.7], "r²SCAN+rVV10": [-9.2, -8.0, -7.1], "optB88-vdW": [-8.5, -7.4, -6.6], "RPBE": [-14.9, -12.7, -11.2], "range": [6.4, 5.3, 4.6], "range_without_RPBE": [0.7, 0.6, 0.5]}}}, "in_rev-vdW-DF2": {"apart": {"SiH3CH3*": "no bond to the slab", "SiH2CH3*": "Si to 1 Si", "H*": "H to 1 Si"}, "along_the_path": {"before": {"eV_against_the_top_on_the_structures_mesh": -0.78, "parting_Si5–H6_Å": 1.5, "bonded": "no bond to the slab"}, "top": {"eV_against_the_top_on_the_structures_mesh": 0.0, "parting_Si5–H6_Å": 1.79, "bonded": "Si to 1 Si; H to 1 Si"}, "after": {"eV_against_the_top_on_the_structures_mesh": -1.28, "parting_Si5–H6_Å": 3.58, "bonded": "Si to 1 Si; H to 1 Si"}}, "at_the_top": {"bonds_to_the_slab_Å": {"Si5–Si(l)": [2.69], "H6–Si(l)": [1.73]}, "own_bonds_Å": {"C1–H2": 1.1, "C1–H3": 1.1, "C1–H4": 1.1, "C1–Si5": 1.88, "Si5–H6": 1.79, "Si5–H7": 1.51, "Si5–H8": 1.5}, "bader_charge_e": -0.22, "bader_charges_e": {"C1": -0.71, "H2": 0.02, "H3": 0.02, "H4": 0.02, "Si5": 2.22, "H6": -0.51, "H7": -0.64, "H8": -0.64}, "work_function_eV": {"the_layer_alone": 4.77, "with_it": 4.51}, "wavenumbers_cm-1": "525i 48 54 112 138 179 229 428 537 567 668 740 828 845 940 1220 1237 1400 1406 2034 2070 2944 3018 3024", "structure_Å": "C1 0.00 0.00 5.79; H2 -0.90 0.44 5.34; H3 0.00 0.23 6.86; H4 -0.06 -1.09 5.67; Si5 1.57 0.68 5.00; H6 2.12 -0.65 3.94; H7 1.61 2.19 5.14; H8 2.77 0.28 5.81; Si(l) 0.73 1.33 2.53; Si(l) 2.53 -1.76 2.69"}}, "notes": ["SiH3CH3* is taken as it lands from the gas, with no full bond from its Si to the slab. A form with one may be much lower, and may be the one in which it lands on another face.", "In RPBE the reactant lies above the free molecule at this structure, so barriers and rates from that state mean little there."], "doubts": ["Some of these results are doubtful; see the notes after them."], "notes_on_the_results": {"doubts": ["SiH2CH3* moves an atom of the slab or the layer by 1.42 Å, so it doesn't simply lie on the face as that was cut."]}, "run_times": ["a search for a fragment's layers with the learned potential PET-MAD (129 atoms): 3,088 s on 16 vCPUs (AMD EPYC).", "anneals by molecular dynamics, and relaxations with a learned potential, and not DFT (126 atoms): 99 s on one shared H100.", "relaxations with a learned potential, and not DFT (126 atoms): 1 s on one shared H100.", "rev-vdW-DF2 relaxation of a slab in our DFT code, 2 runs (126 atoms): 89 to 178 s each on 16 vCPUs (AMD EPYC, Intel Xeon).", "rev-vdW-DF2 single point on a slab in our DFT code, with a search for lower electronic states, 4 runs (126 to 134 atoms): 61 to 1,136 s each on 16 vCPUs (AMD EPYC, Intel Xeon).", "a search for a fragment's poses with the learned potential PET-MAD (134 atoms): 289 s on 16 vCPUs (AMD EPYC).", "a search for a step's saddles with the learned potential PET-MAD (134 atoms): 1,804 s on 16 vCPUs (Intel Xeon).", "rev-vdW-DF2 search for a saddle and its ends in our DFT code, with the learned potential PET-MAD choosing the steps (134 atoms): 1,043 s on 16 vCPUs (AMD EPYC).", "r²SCAN+rVV10 single point on a slab in our DFT code, with a search for lower electronic states, 2 runs (126 to 134 atoms): 183 to 257 s each on 16 vCPUs (AMD EPYC).", "optB88-vdW single point on a slab in our DFT code, with a search for lower electronic states, 2 runs (126 to 134 atoms): 178 to 198 s each on 16 vCPUs (Intel Xeon).", "RPBE single point on a slab in our DFT code, with a search for lower electronic states, 2 runs (126 to 134 atoms): 45 to 62 s each on 16 vCPUs (AMD EPYC).", "rev-vdW-DF2 force constants of an adsorbate by finite differences in our DFT code, 2 runs (134 atoms): 359 to 547 s each on 16 vCPUs (AMD EPYC)."]}